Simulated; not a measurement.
{"formula": "C8H7ClO2Ru", "space_group": "P2_1/c", "property": "relaxed structure and formation energy", "method": {"name": "r²SCAN+rVV10", "program": "dft", "known_error": "On molecular and organic crystals with hydrogen in our tests, none with a Hubbard U, it put 14 formation energies 0.1 eV per atom below their measured enthalpies, and made volumes 5% too small, on average. Its competing phases and elements may have used any of our builds. Put on one zero, their energies agreed within 0.13 meV per atom in nine of ten, but about one magnetic run in fifty ended in another state."}, "notes": ["The hull is built from a list of measured and predicted phases of these elements, in the same method. Most of those were relaxed by a learned potential and then loosely by DFT, which in a few left the potential's cell as it was.", "In our tests the cohesive energies of 22 transition metals missed by 0.4 eV per atom on average, and a compound carries its elements' errors in proportion.", "The formation energy leaves out zero-point energy, which matters with so much hydrogen.", "The cohesive energy is relative to free atoms, and not to free molecules.", "An organic compound can lie far above the hull and still keep, since its bonds change only over high barriers.", "The groups are judged by their atoms' distances, and leave out bonds to metals.", "A label such as H1 counts that element's sites, in the structure's order.", "The formation energy is relative to hcp Ru, H₂ molecules, graphite, O₂ molecules and Cl₂ molecules.", "Our list of phases has no other structure of this formula, so none was compared.", "In a crystal of molecules, the gap in r²SCAN+rVV10 was typically 35 to 45% narrower than by G₀W₀ in our tests."], "structure": {"cell": {"a": 8.228, "b": 9.924, "c": 11.549, "beta": 111.76}, "sites": [["Ru", "4e", 0.2196, 0.2061, 0.495], ["H", "4e", 0.1805, 0.0009, 0.981], ["H", "4e", 0.2387, 0.7618, 0.7634], ["H", "4e", 0.2772, 0.1197, 0.8081], ["H", "4e", 0.3215, 0.6083, 0.8407], ["H", "4e", 0.3969, 0.6709, 0.7254], ["H", "4e", 0.3854, 0.0993, 0.2077], ["H", "4e", 0.4603, 0.7023, 0.0711], ["C", "4e", 0.0136, 0.2346, 0.5234], ["C", "4e", 0.1035, 0.1077, 0.3497], ["C", "4e", 0.2799, 0.0775, 0.9989], ["C", "4e", 0.3307, 0.1411, 0.907], ["C", "4e", 0.3557, 0.6988, 0.8016], ["C", "4e", 0.3878, 0.1298, 0.1186], ["C", "4e", 0.4701, 0.2672, 0.47], ["C", "4e", 0.4934, 0.7241, 0.3997], ["O", "4e", 0.0373, 0.4511, 0.7585], ["O", "4e", 0.1088, 0.7356, 0.4572], ["Cl", "4e", 0.289, 0.0023, 0.6164]], "relaxed_in": "r²SCAN+rVV10", "before_relaxation": {"source": "a measured one from the Crystallography Open Database", "space_group": "P2_1/c", "cell": {"a": 8.449, "b": 9.919, "c": 12.131, "beta": 114.05}, "sites": [["Ru", "4e", 0.2298, 0.2077, 0.491], ["H", "4e", 0.2152, 0.0119, 0.9598], ["H", "4e", 0.2378, 0.7386, 0.7837], ["H", "4e", 0.293, 0.1492, 0.8135], ["H", "4e", 0.3462, 0.602, 0.8282], ["H", "4e", 0.3818, 0.699, 0.7353], ["H", "4e", 0.4021, 0.0928, 0.1728], ["H", "4e", 0.4712, 0.683, 0.0639], ["C", "4e", 0.0267, 0.2484, 0.514], ["C", "4e", 0.1029, 0.105, 0.3511], ["C", "4e", 0.2998, 0.0814, 0.9806], ["C", "4e", 0.343, 0.158, 0.8989], ["C", "4e", 0.3512, 0.696, 0.805], ["C", "4e", 0.4053, 0.1264, 0.1004], ["C", "4e", 0.4762, 0.2481, 0.4679], ["C", "4e", 0.4846, 0.7301, 0.408], ["O", "4e", 0.0311, 0.4531, 0.7636], ["O", "4e", 0.0922, 0.7185, 0.4714], ["Cl", "4e", 0.2813, 0.0099, 0.6157]]}}, "values": {"formation_energy_eV_per_atom": -0.274, "energy_above_hull_meV_per_atom": 187, "cohesive_energy_eV_per_atom": 5.1, "band_gap_eV": 2.99, "gap_is_direct": true, "least_direct_gap_eV": 2.99, "density_g_per_cm3": 2.06, "volume_Å3_per_atom": 11.52, "magnetic_order": "none", "covalent_groups_of_non_metals_per_formula_unit": {"C6H7": 1, "CO": 2}, "dimensions_of_bonding": 0, "is_polar": false, "nearest_neighbours_Å": {"H–C": 1.08, "C–O": 1.15, "C–C": 1.42, "Ru–C": 1.86, "Ru–Cl": 2.41}, "neighbours": {"Ru": "7 C (2 at 1.86 to 1.87 and 5 at 2.20 to 2.33 Å, the nearest two 92° apart) and 1 Cl at 2.41 Å", "H1, H2, H3, H4, H5, H6 and H7": "1 C at 1.08 to 1.09 Å", "C1 and C2": "1 O at 1.15 Å and 1 Ru at 1.86 to 1.87 Å (O–C–Ru 174 to 177°)", "C3, C4, C6 and C7": "1 H at 1.08 Å, 2 C at 1.42 to 1.43 Å (C–C–C 108°) and 1 Ru at 2.20 to 2.27 Å", "C5": "3 H at 1.09 Å and 1 C at 1.48 Å", "C8": "3 C (2 at 1.42 and 1 at 1.48 Å) and 1 Ru at 2.33 Å", "O1 and O2": "1 C at 1.15 Å", "Cl": "1 Ru at 2.41 Å"}, "lowest_mixture_of_other_formulas": [{"formula": "C", "share_of_atoms": 0.395}, {"formula": "(H3O)Cl·2H2O", "space_group": "Cc", "share_of_atoms": 0.289, "formation_energy_eV_per_atom": -1.036, "structure_is_from": "the Materials Project"}, {"formula": "CH4", "space_group": "I-43m", "share_of_atoms": 0.132, "formation_energy_eV_per_atom": -0.258, "structure_is_from": "the Materials Project"}, {"formula": "(H3O)Cl", "space_group": "R3m", "share_of_atoms": 0.132, "formation_energy_eV_per_atom": -0.969, "structure_is_from": "the Materials Project"}, {"formula": "Ru", "share_of_atoms": 0.053}], "energy_above_that_mixture_meV_per_atom": 187}, "measured": ["Measured at 150 K: a = 8.449 Å, b = 9.919 Å, c = 12.131 Å and β = 114.05° (Fuller et al., CrystEngComm, 2012; COD 7206910). The relaxed volume is 5.7% smaller. In the measured cell, the relaxed fractional coordinates put the farthest atom 0.50 Å from its measured place."], "notes_on_the_results": {"notes": ["DFT reaches this structure both by itself and after a learned potential has taken the relaxation's first steps. No distortion of lower symmetry was looked for, except any that an order of spins or orbitals brings, so the crystal may be unstable against one.", "Its volume ends 6% smaller than in the measured structure from which it began. The calculation leaves out thermal and zero-point expansion.", "The strongest bonds, judged by their lengths, form separate RuH₇C₈O₂Cl groups, and the shortest contact between those is H–H at 2.39 Å. Between atoms other than H it is O–O at 2.98 Å.", "No moments survive from a start with parallel spins.", "The band gap is direct, at the zone-boundary point k = (0.5, 0, 0). Here k is in the reciprocal axes of the conventional cell."]}, "run_times": {"relaxation_and_ground_state": ["The learned potential PET-MAD, first guess at the structure, which DFT may not use (76 atoms): 19 s on 4 vCPUs (Intel Xeon).", "r²SCAN+rVV10 single point, 2 runs (76 atoms, 12 k-points, spin-polarised): 18 to 28 s each on 16 vCPUs (Intel Xeon).", "r²SCAN+rVV10 relaxation, 4 runs (76 atoms): from 19 s (12 k-points, 2 steps) to 49 s (6 k-points, 17 steps) on 16 vCPUs (Intel Xeon), summing to 2.4 min.", "r²SCAN+rVV10 single point with band energies, 3 runs (76 atoms, 12 k-points): from 18 s (bands at 17 k-points) to 34 s (bands at 50 k-points) on 16 vCPUs (Intel Xeon), summing to 73 s.", "Together these used 71 vCPU-minutes."]}}